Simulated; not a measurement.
{"step": "Ge• + NH₃ → Ge–NH₂ + H", "site": "a dangling bond on Ge, backed by three Ge", "place": "1.5 Å into the Ge from interface 2, Ge(001) under GeO₂", "stack": "GeO₂ on Ge(001)", "series": ["a molecule that passivates one dangling bond and frees an H atom (at H102, a dangling bond on Ge, backed by three Ge) in a stack of GeO₂ on Ge(001), by the molecule", "the step X• + NH₃ → X–NH₂ + H (X is the site's own atom), at the dangling bonds in a stack of GeO₂ on Ge(001)"], "model": "The clean cell has 193 atoms and is 11.4 × 11.4 Å in the plane. It repeats 18 Å of Ge and 11 Å of amorphous GeO₂, with no vacuum. In the plane the Ge has r²SCAN's lattice constant (a = 5.677 Å). The film is one small, fully bonded network of about 3.6 g/cm³, which stands in for the glass. The channel's atoms with one, two and three bonds to O number 4, 4 and 0 at interface 1, and 1, 4 and 3 at interface 2. The cell is one of 48 networks that were annealed by switching bonds under a model of springs, with six H atoms on chosen sorts of site. The learned potential PET-MAD relaxed the lowest, and r²SCAN chose among eight for a low energy, a clean gap, a small field in the channel and a usual density. The cell was aged until 47 anneals and pushes with PET-MAD proposed nothing that r²SCAN put 0.01 eV lower. r²SCAN then relaxed its atoms and its period. A real interface has many local structures, and this is only one.", "method": "Plane-wave PAW DFT in our DFT code, with waves that fade out about a cutoff of 510 eV and end at 561, the one k-point (¼, ¼, ¼) and 0.01 eV of Gaussian smearing. A model of springs sketched routes for this step, with its possible partners and the sides from which they meet. PET-MAD and another learned potential followed those, and proposed 8 routes. The meta-GGA r²SCAN took a single point at each one's top, and relaxed the ends of each, with all atoms free in a fixed lattice. It ran a climbing-image nudged elastic band of five inner images on 1 of them. The screened hybrid HSE06 then relaxed that route's ends and band again. The values in the double range-separated hybrid HISS and the long-range corrected hybrid LC-ωPBE are single points on HSE06's structures. The values in r²SCAN+rVV10 and the GGA RPBE are single points on r²SCAN's structures. The periodic images of each stage's fitted dipole are removed by this study's own model of layered dielectrics. Every functional's start, top and end were solved with a search for lower electronic states. This is one step at one site of one model, and another mechanism can be lower. The energies have no vibrations, tunnelling or temperature.", "known_errors": "Against 10 measured activation energies of H₂'s reaction with dangling bonds and of the H's loss, with zero-point terms, HSE06 was 0.35 eV off on average (16% of their size). That missed our marks, but beat predicting no change between like cases. The others' mean misses were: HISS 0.36 eV (17%), r²SCAN 0.39 eV (18%). At the Si and Ge of a channel, its barriers counted from H₂ in the gas were on average 0.33 eV too low (21%), and its energies to free an H atom 0.48 eV too high (18%). Some of the measured barriers count from H₂ dissolved in the oxide, which could move that first error by 0.1 eV (6%) either way. Those are all in Si, SiGe, SiC or SiO₂, and no other material's, passivant's or step's energy was checked. In 162 cases drawn at random, a wider search from another seed found a top over 0.1 eV lower in r²SCAN for 11, by up to 1.05 eV (65% of its barrier). In 124 cases, VASP's r²SCAN barrier on the same structures differed by 0.01 eV on average (0.9%). A site alone was relaxed once from the clean stack's structure, with no search for lower forms. ", "notes": ["In HSE06 and r²SCAN the step between the relaxed ends differs from its name, as Ge4–O154 also forms, Ge123–N194 also forms and Ge4–N194 is bonded at both ends.", "In HSE06 and r²SCAN the H that is given off ends bonded to Ge3, and not as a free atom.", "In HSE06, HISS, LC-ωPBE, r²SCAN, r²SCAN+rVV10 and RPBE the end has an electron in the stack's own bands, or on atoms further from the site. Its energy then may depend on this thin cell, so no barrier or reaction energy uses it.", "In RPBE the start has an electron in the stack's own bands, or on atoms further from the site. Its energy then may depend on this thin cell, so no barrier or reaction energy uses it."], "conventions": "The reaction energy is the end's less the start's. Each is this route's own local minimum, with the reactants or the products side by side, and their lowest form can lie well under it. Atoms keep their numbers in the clean stack, but for added ones and the site's own H, which follow those, and z runs across the layers. Each near atom is given in one periodic image, so a bond may cross the cell's edge. An IAO charge is an atom's charge in our DFT code's intrinsic atomic orbitals.", "bonds_in_HSE06": {"broken": ["Ge3–Ge4", "N194–H197"], "formed": ["Ge3–H197", "Ge4–O154", "Ge123–N194"]}, "barrier_eV": {"HSE06": 1.37, "HISS": 1.3, "LC-ωPBE": 0.88, "r²SCAN": 1.34, "r²SCAN+rVV10": 1.36}, "eV over the neutral dangling bond alone and NH₃ in the gas": {"start": {"HSE06": 0.13, "HISS": 0.06, "LC-ωPBE": 0.25, "r²SCAN": -0.11, "r²SCAN+rVV10": -0.37}, "top": {"HSE06": 1.5, "HISS": 1.36, "LC-ωPBE": 1.13, "r²SCAN": 1.23, "r²SCAN+rVV10": 0.99, "RPBE": 2.28}}, "agreement_of_the_functionals": {"spread_of_the_barrier": "0.49 eV, or 36% of HSE06's barrier"}, "paths": {"HSE06": {"distance_along_it_angstrom": [0.0, 1.73, 2.67, 4.36, 5.55, 6.8, 8.21], "uncorrected_energy_eV": [0.0, 0.08, 0.53, 1.05, 1.36, 1.01, 0.92], "lengths_angstrom": {"Ge3–Ge4": [2.51, 2.51, 2.69, 3.91, 4.25, 4.49, 4.31], "Ge3–H197": [3.37, 2.8, 2.43, 2.02, 1.63, 1.54, 1.54], "Ge4–O154": [3.83, 3.84, 3.5, 2.7, 2.58, 2.16, 1.95], "Ge4–N194": [1.99, 2.0, 2.01, 1.97, 1.85, 1.91, 1.93], "Ge123–N194": [3.19, 3.29, 3.22, 3.16, 3.13, 2.08, 2.02], "N194–H197": [1.02, 1.02, 1.01, 1.04, 1.51, 2.41, 2.39]}}, "r²SCAN": {"distance_along_it_angstrom": [0.0, 1.5, 2.58, 4.26, 5.37, 6.64, 7.82], "uncorrected_energy_eV": [0.0, 0.11, 0.87, 1.04, 1.33, 1.0, 0.82], "lengths_angstrom": {"Ge3–Ge4": [2.51, 2.51, 2.88, 3.95, 4.27, 4.4, 4.27], "Ge3–H197": [3.34, 2.84, 2.37, 2.0, 1.6, 1.53, 1.54], "Ge4–O154": [3.8, 3.8, 3.28, 2.69, 2.59, 2.02, 1.95], "Ge4–N194": [2.0, 2.0, 2.03, 1.98, 1.84, 1.89, 1.94], "Ge123–N194": [3.22, 3.3, 3.25, 3.18, 3.15, 2.16, 2.02], "N194–H197": [1.02, 1.02, 1.01, 1.05, 1.56, 2.36, 2.38]}}}, "hydrogen's_vibrations_in_r²SCAN": {"moving_atoms_with_all_others_held": ["H197"], "harmonic_modes_per_cm": {"start": [1062, 1167, 3325], "top": [724, 863, 1262], "end": [526, 640, 2078]}, "note": "The top's unstable mode needs atoms that are held here, so it isn't among these, and the top's zero-point term keeps a mode too many.", "zero_point_energy_to_add_eV": {"barrier": {"H": -0.168, "D": -0.119}, "reverse_barrier": {"H": -0.024, "D": -0.017}, "reaction_energy": {"H": -0.143, "D": -0.101}}}, "rates": {"about": "Estimates as (kT/h) exp(−barrier/kT), with any zero-point term above, and with no entropy or tunnelling. They are for atoms that already lie as at that end, so the supply of a reactant isn't in them. A barrier under 0.15 eV has none, nor has a path with no top between its ends, or an end that is held or that lies over a dip. The isotope ratio is from the harmonic partition functions of the modes above. An error of 0.1 eV is a factor of 18 at 125 °C, and of 6 at 400 °C.", "forward at 125 °C": {"log10_per_second": {"HSE06": -2.3, "HISS": -1.4, "LC-ωPBE": 3.9, "r²SCAN": -1.9, "r²SCAN+rVV10": -2.2}, "spread_in_decades": 6.2, "rate_over_that_with_D_for_every_moving_H": 3.7}, "forward at 400 °C": {"log10_per_second": {"HSE06": 4.1, "HISS": 4.7, "LC-ωPBE": 7.8, "r²SCAN": 4.4, "r²SCAN+rVV10": 4.2}, "spread_in_decades": 3.7, "rate_over_that_with_D_for_every_moving_H": 1.9}}, "electrons_in_HSE06": {"gap of Ge, eV": 0.67, "start": {"iao_charges": {"N194": -0.66, "H195": 0.34, "H196": 0.32, "H197": 0.34, "Ge4": 0.27}, "hirshfeld_spins": {"Ge3": 0.1, "Ge128": 0.09, "Ge4": 0.08, "Ge10": 0.06}, "localised orbitals over the valence edge of Ge": [{"eV": 0.64, "spin": "up", "filling": 1.0, "largest_shares": {"Ge3": 0.09, "Ge4": 0.09, "Ge128": 0.07, "Ge15": 0.06}}]}, "top": {"iao_charges": {"N194": -0.76, "H195": 0.31, "H196": 0.32, "H197": 0.09, "Ge4": 0.4}, "hirshfeld_spins": {"Ge4": 0.36, "Ge15": 0.09, "O154": 0.07, "Ge10": 0.06}, "localised orbitals over the valence edge of Ge": [{"eV": 0.1, "spin": "up", "filling": 1.0, "largest_shares": {"Ge4": 0.28, "Ge15": 0.09, "O154": 0.07, "Ge10": 0.06}}]}, "end": {"iao_charges": {"N194": -0.75, "H195": 0.32, "H196": 0.33, "H197": -0.09, "Ge4": 0.68}, "hirshfeld_spins": {"Ge4": 0.05, "Ge10": 0.03, "Ge15": 0.03, "Ge19": 0.02}}}, "ends_in_HSE06": {"start": [{"atom": "N194", "bonds_angstrom": {"H197": 1.018, "H195": 1.018, "H196": 1.022, "Ge4": 1.995}, "bond_angles_degrees": [106.2, 107.0, 108.5, 110.6, 112.0, 112.2]}, {"atom": "H195", "bonds_angstrom": {"N194": 1.018}}, {"atom": "H196", "bonds_angstrom": {"N194": 1.022}}, {"atom": "H197", "bonds_angstrom": {"N194": 1.018}}, {"atom": "Ge4", "bonds_angstrom": {"N194": 1.995, "Ge15": 2.493, "Ge3": 2.511, "Ge10": 2.518}, "bond_angles_degrees": [86.4, 103.8, 105.1, 119.0, 119.7, 122.4]}], "end": [{"atom": "N194", "bonds_angstrom": {"H196": 1.012, "H195": 1.022, "Ge4": 1.931, "Ge123": 2.018}, "bond_angles_degrees": [92.3, 109.0, 109.7, 113.8, 113.9, 117.2]}, {"atom": "H195", "bonds_angstrom": {"N194": 1.022}}, {"atom": "H196", "bonds_angstrom": {"N194": 1.012}}, {"atom": "H197", "bonds_angstrom": {"Ge3": 1.541}}, {"atom": "Ge4", "bonds_angstrom": {"N194": 1.931, "O154": 1.948, "Ge10": 2.434, "Ge15": 2.438}, "bond_angles_degrees": [84.8, 106.9, 109.4, 116.5, 116.6, 118.7]}]}, "near_atoms_in_HSE06_angstrom": {"start": {"H197": [0.41, 1.02, -1.73], "N194": [1.05, 0.5, -1.14], "Ge3": [-1.16, -0.97, 0.48], "H196": [1.99, 0.82, -1.36], "H195": [1.01, -0.48, -1.42], "Ge4": [0.66, 0.74, 0.8], "Ge128": [-1.84, -1.35, -2.04], "Ge12": [-0.09, -2.64, 1.97], "Ge11": [-2.86, 0.13, 1.87], "O163": [-0.44, -1.23, -3.16], "Ge10": [0.07, 2.98, 1.78], "Ge15": [2.76, 0.11, 1.97], "O171": [0.83, 3.03, -1.94], "O173": [3.12, -1.2, -2.16], "Ge19": [-1.45, 1.64, 3.26], "Ge20": [1.42, -1.33, 3.42], "O184": [1.96, -3.19, -0.68], "O169": [-1.58, 2.14, -2.69], "Ge111": [3.53, -2.43, -0.96], "Ge120": [-0.78, 3.65, -2.31], "O162": [3.43, 1.62, -1.99], "Ge123": [2.57, 3.19, -1.9], "Ge113": [3.78, 0.19, -2.98], "O154": [2.89, 3.66, -0.28], "O132": [2.63, 0.34, -4.27], "O175": [-0.17, 0.74, -5.26], "Ge5": [4.26, 4.48, 0.51]}, "top, those over 0.1 Å from the start": {"H197": [0.0, 0.0, 0.0], "N194": [1.17, 0.81, -0.5], "Ge3": [-1.21, -1.04, 0.32], "H196": [0.73, 1.35, -1.24], "H195": [1.77, 0.1, -0.91], "Ge4": [1.91, 1.79, 0.88], "Ge12": [-0.1, -2.63, 1.85], "Ge11": [-2.8, 0.11, 1.78], "Ge10": [0.17, 3.05, 2.01], "Ge15": [2.97, 0.1, 2.21], "O171": [0.79, 2.96, -2.15], "O173": [2.99, -1.11, -1.98], "O184": [2.05, -3.35, -0.71], "O169": [-1.76, 2.29, -2.91], "O162": [3.52, 1.7, -2.1], "Ge123": [2.53, 3.16, -2.05], "Ge113": [3.67, 0.18, -2.95], "O154": [2.8, 3.81, -0.45], "O132": [2.53, 0.28, -4.25]}, "end, those over 0.1 Å from the start": {"H197": [-0.17, 0.02, 0.2], "N194": [1.48, 1.24, -1.03], "Ge3": [-1.23, -1.09, 0.33], "H196": [0.5, 1.25, -1.29], "H195": [1.87, 0.31, -1.19], "Ge4": [1.82, 1.92, 0.75], "Ge12": [-0.03, -2.58, 1.9], "Ge11": [-2.79, 0.14, 1.79], "Ge10": [0.06, 3.16, 1.89], "Ge15": [2.99, 0.23, 2.06], "O171": [0.75, 3.5, -1.69], "O173": [3.06, -1.11, -2.05], "Ge20": [1.43, -1.19, 3.33], "O169": [-1.59, 2.31, -2.72], "Ge120": [-0.84, 3.82, -2.27], "O162": [3.81, 1.66, -2.15], "Ge123": [2.41, 2.8, -1.9], "O154": [2.93, 3.23, -0.17]}}, "other_routes_in_r²SCAN": ["Its end relaxed to quite another structure."], "run_times": ["r²SCAN relaxation in our DFT code (193 atoms): 119 s on 16 vCPUs (AMD EPYC).", "r²SCAN single point with a search for lower states in our DFT code, 5 runs (192 to 196 atoms): 159 to 900 s each on 16 vCPUs (AMD EPYC, Intel Xeon).", "sketches of the reaction's routes from a model of springs: 7 s on 2 vCPUs (Intel Xeon).", "searches for saddles and their ends with a learned potential, and not DFT (196 atoms): 53 s on one shared H100.", "r²SCAN single point in our DFT code, 8 runs (196 atoms): 104 to 253 s each on 16 vCPUs (AMD EPYC, Intel Xeon).", "r²SCAN relaxation of a reaction's end in our DFT code, 17 runs (192 to 196 atoms): 201 to 2,049 s each on 16 vCPUs (AMD EPYC, AMD EPYC 9755, Intel Xeon, Intel Xeon 6975P-C).", "search of the reaction's routes with the learned potential PET-MAD (196 atoms): 620 s on 16 vCPUs (AMD EPYC).", "r²SCAN elastic band in our DFT code (196 atoms): 5,865 s on 32 vCPUs (Intel Xeon).", "HSE06 relaxation in our DFT code (193 atoms): 317 s on 32 vCPUs (AMD EPYC).", "HSE06 single point with a search for lower states in our DFT code, 2 runs (192 to 193 atoms): 40 to 48 s each on one H200.", "HSE06 relaxation of a reaction's end in our DFT code, 2 runs (196 atoms): 1,016 to 1,387 s each on 32 vCPUs (AMD EPYC 9755).", "HSE06 elastic band in our DFT code (196 atoms): 13,791 s on 60 vCPUs (AMD EPYC).", "HSE06 single point with a search for lower states in our DFT code, 3 runs (196 atoms): 48 to 52 s each on one H100.", "HSE06 relaxation of a reaction's end in our DFT code (192 atoms): 25 s on one H200.", "HISS single point with a search for lower states in our DFT code, 3 runs (196 atoms): 60 to 64 s each on one H100.", "HISS single point with a search for lower states in our DFT code, 2 runs (192 to 193 atoms): 60 s each on one H200.", "RPBE single point with a search for lower states in our DFT code, 5 runs (192 to 196 atoms): 150 to 663 s each on 16 vCPUs (AMD EPYC, Intel Xeon).", "r²SCAN+rVV10 single point with a search for lower states in our DFT code, 5 runs (192 to 196 atoms): 241 to 1,098 s each on 16 vCPUs (AMD EPYC, AMD EPYC 9755, Intel Xeon).", "LC-ωPBE single point with a search for lower states in our DFT code, 3 runs (196 atoms): 98 to 165 s each on one H100.", "LC-ωPBE single point with a search for lower states in our DFT code, 2 runs (192 to 193 atoms): 90 to 115 s each on one H200.", "r²SCAN displacements of hydrogen in our DFT code, 3 runs (196 atoms): 707 to 1,387 s each on 16 vCPUs (Intel Xeon)."]}